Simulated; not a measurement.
{"material": "amorphous SiO₂/largely crystalline HfO₂ with an oxide layer of 50% Pr and 50% W", "family": "dipole layers between amorphous silica and largely crystalline hafnia", "design": {"dopant": "Pr", "codopant": "W", "share": 50}, "added_cations_1e14_per_cm2": {"Pr": 3.63, "W": 3.63}, "method": "Learned potentials made this structure. NEP89 quenched the two films, and PET-MAD relaxed them, and then, with every mass set to 25 u, melted the middle of the stack at 5000 K, held it at 3200 K for 4.5 ps, cooled it to 1400 K in 9 ps and then to 100 K, and relaxed it. r²SCAN in our DFT code at 500 eV (PAW, Γ point, dipole correction) then relaxed it for up to 12 steps, towards 0.12 eV/Å. Atoms tagged 0 stayed where the potentials put them, and those tagged 2 moved as one body. The undoped stacks' and crystalline oxides' values were calculated beforehand in our DFT code, with the same PAW files. A threshold shift is the vacuum step of a blank, which is the same stack with a layer of HfO₂, less this stack's. The learned potential is poor for open 4f shells, so it melted La in place of Pr, and only the DFT relaxation tells the two apart. There Pr is trivalent, with its 4f electrons held in the core, so their levels are left out of the gap.", "check_against_measurements": "This method missed its check: for six elements, differences between mean shifts were 0.32 V off, where 0.25 was allowed and predicting no change gives 0.44. That supports a large change's direction, and not its size. The other quantities are unchecked. No measured shift was compared for Pr. No measured shift was compared for W.", "limits": "There is no silicon channel, gate metal or fixed charge, and the layer was put at the interface by hand. The potentials have no explicit long-range electrostatics. PET-MAD's energies favour large dipoles more than r²SCAN's do, so it probably exaggerates differences between layers. The slab's free faces can set its gap. The melt's height is fixed by an assumed volume for each oxide, which the added thickness mostly repeats.", "note": "This is one small glass. Its step scatters from glass to glass by 0.6 to 1.2 V, depending on the layer, so only the mean of many is a prediction. A state's shares are as our DFT code divides it among the atoms, and another division would give other shares.", "caution": "Some of these results are doubtful; see the notes after them.", "zero_of_the_shifts": "The blank only adds HfO₂ to HfO₂, which should shift nothing, yet its vacuum step lies 0.26 ± 0.05 V from that of the stack with no layer, for an unknown cause. So the zero of these shifts is unsure by about that much, and those from the blank were mostly more negative than the measured ones.", "threshold_shift_of_all_cells_V": {"mean": -0.408, "standard_error": 0.081, "cells": 127, "mean_from_the_stack_with_no_layer": -0.145}, "r2SCAN": {"vacuum_step_hafnia_less_silica_eV": 0.122, "slab_gap_eV": 2.496, "highest_filled_state_shares": {"O": 0.95, "Si": 0.0, "Hf": 0.05, "Pr": 0.0, "W": 0.0}, "lowest_empty_state_shares": {"O": 0.42, "Si": 0.01, "Hf": 0.01, "Pr": 0.02, "W": 0.55}, "threshold_shift_V": -0.919, "largest_force_left_eV_per_angstrom": 0.28, "dopants": {"Pr": {"effective_coordination_number": 5.88, "oxygen_bond_angstrom": 2.428, "share_of_its_oxygens_on_Si": 0.2, "share_of_its_oxygens_on_Hf": 0.68}, "W": {"effective_coordination_number": 4.3, "oxygen_bond_angstrom": 1.822, "share_of_its_oxygens_on_Si": 0.16, "share_of_its_oxygens_on_Hf": 0.53}}, "Si_O_Si_bridges": 44, "oxygens_on_one_Si": 7, "O_O_bonds": 0}, "structure_from_the_learned_potentials": {"cell_angstrom": [10.5, 10.5, 30.0], "elements": "O Si O O Si O O O Si O O O Si Si O O Si O O Si Si Si O O O O O O O Si Si O O Si O Si Si O Si O O O O O O O Si O O Si O Si O Si O Si O O O Si O O O Si O O Si Si O O O O O O Hf O O Hf O Hf O Hf O O Hf O O O O O O Hf O O Hf Hf O O Hf O Hf O O O O O O Hf Hf Hf O Hf O Hf Hf O Hf O O O O Hf O O O Hf Hf O O Hf O O O Hf O O Hf O O O Hf O O O O O Pr O O Pr O O O O W O O W O O Pr O O W O O W O O Pr", "tags": "11101001111001111000000001101101110011010000100011111010011010010000101122212222121121212211212111112211211111222112112211221221122212111222122111111111111111111111111111", "positions_angstrom": [[1.365, 9.814, 11.094], [10.376, 9.737, 11.775], [5.969, 6.184, 9.09], [5.727, 4.44, 7.34], [3.088, 7.311, 11.415], [9.86, 3.636, 5.941], [4.069, 10.345, 7.679], [7.419, 7.815, 10.309], [0.782, 1.861, 13.051], [6.845, 3.852, 9.703], [4.523, 7.655, 10.422], [3.89, 1.062, 5.337], [5.192, 7.603, 6.125], [5.97, 1.01, 11.059], [0.815, 4.917, 10.167], [3.252, 5.712, 9.094], [1.642, 6.032, 9.311], [2.062, 2.992, 5.689], [9.553, 6.292, 6.099], [6.739, 4.906, 8.498], [4.602, 10.347, 6.134], [10.162, 10.208, 6.567], [0.714, 2.523, 7.877], [4.682, 3.587, 5.253], [3.867, 2.398, 7.595], [6.23, 7.651, 12.653], [2.222, 1.477, 12.266], [0.279, 1.008, 5.769], [8.904, 2.257, 9.159], [8.485, 8.66, 9.418], [3.622, 2.554, 5.976], [1.685, 7.093, 14.021], [5.004, 1.408, 12.253], [6.172, 8.284, 11.225], [6.201, 0.14, 6.302], [4.479, 6.776, 8.968], [0.064, 7.087, 13.593], [0.664, 1.61, 10.25], [4.22, 1.172, 8.621], [3.106, 0.902, 9.762], [7.399, 4.626, 5.365], [4.439, 8.884, 5.427], [8.222, 4.952, 7.812], [5.248, 6.187, 5.33], [5.552, 1.354, 9.493], [1.017, 6.368, 7.806], [5.783, 4.693, 5.748], [9.318, 7.638, 8.434], [10.416, 5.89, 12.472], [10.451, 4.565, 11.55], [3.299, 8.447, 12.484], [1.943, 0.793, 10.81], [10.223, 0.669, 12.606], [8.778, 4.847, 6.265], [6.086, 9.873, 11.089], [7.301, 9.563, 6.804], [8.658, 9.953, 6.025], [0.52, 3.368, 12.491], [0.306, 5.86, 17.51], [10.303, 7.266, 7.19], [7.391, 1.803, 11.241], [10.142, 0.188, 8.121], [4.367, 7.405, 7.495], [8.047, 2.975, 10.333], [7.586, 9.566, 8.407], [0.325, 8.695, 6.536], [10.347, 1.604, 8.888], [0.586, 2.57, 6.261], [8.984, 4.042, 11.117], [6.732, 8.081, 6.402], [9.335, 9.522, 10.524], [1.862, 7.319, 10.339], [8.657, 9.542, 22.733], [5.158, 6.82, 22.932], [1.658, 8.294, 24.318], [0.138, 10.495, 18.036], [3.399, 1.898, 24.742], [10.404, 0.457, 23.212], [5.151, 4.29, 22.736], [10.404, 5.706, 23.219], [3.049, 8.253, 16.18], [5.16, 8.293, 24.323], [1.997, 8.577, 18.86], [2.219, 4.875, 15.402], [6.905, 0.456, 23.219], [9.524, 0.602, 15.878], [6.903, 1.895, 24.747], [5.088, 1.686, 19.445], [10.408, 9.589, 24.685], [1.655, 6.819, 22.93], [10.281, 8.712, 20.451], [8.556, 4.696, 20.128], [1.654, 1.57, 22.926], [10.476, 0.841, 21.065], [8.652, 3.042, 24.323], [8.93, 6.314, 17.309], [3.6, 5.905, 21.176], [9.826, 3.125, 20.251], [5.113, 10.026, 20.452], [5.345, 4.7, 19.582], [1.652, 3.041, 24.319], [6.911, 9.589, 24.695], [3.13, 5.845, 12.132], [7.202, 6.294, 16.129], [3.407, 7.15, 24.742], [4.137, 8.247, 20.155], [3.385, 0.133, 21.121], [5.172, 3.226, 20.846], [1.153, 10.113, 19.76], [1.83, 4.603, 17.541], [10.404, 1.895, 24.743], [3.405, 5.706, 23.217], [8.656, 6.82, 22.931], [0.891, 1.268, 16.56], [1.468, 2.712, 20.636], [8.654, 1.572, 22.93], [8.616, 7.774, 20.938], [10.041, 5.902, 21.121], [3.41, 9.592, 24.694], [10.409, 7.147, 24.746], [7.295, 3.091, 20.624], [8.538, 1.51, 20.51], [5.163, 9.54, 22.737], [5.155, 1.568, 22.933], [7.128, 5.852, 21.17], [8.658, 8.293, 24.32], [6.904, 5.705, 23.22], [8.176, 0.586, 18.71], [10.245, 8.5, 12.791], [3.404, 0.456, 23.216], [6.895, 4.338, 24.697], [1.661, 9.541, 22.732], [8.624, 6.764, 19.224], [5.152, 3.044, 24.322], [6.873, 0.505, 21.157], [5.544, 7.035, 18.35], [5.366, 6.674, 20.384], [8.646, 4.292, 22.739], [6.909, 7.146, 24.747], [1.652, 4.29, 22.736], [3.778, 8.085, 18.068], [10.397, 4.338, 24.693], [3.4, 4.341, 24.694], [3.324, 2.903, 21.217], [9.475, 6.996, 14.761], [5.447, 1.735, 16.527], [3.929, 1.417, 14.181], [8.037, 4.62, 18.141], [1.986, 1.437, 19.203], [7.207, 7.982, 14.742], [3.113, 6.146, 18.048], [4.675, 9.528, 14.459], [4.14, 3.882, 13.871], [0.646, 3.02, 17.142], [3.222, 5.38, 14.018], [6.706, 8.385, 20.638], [2.904, 0.856, 16.589], [3.108, 8.66, 14.432], [3.627, 3.248, 17.663], [1.604, 4.347, 19.529], [5.686, 4.959, 17.368], [9.077, 8.419, 17.199], [7.182, 9.914, 16.271], [8.688, 10.171, 17.188], [2.031, 10.005, 14.354], [1.212, 1.939, 14.582], [4.23, 1.495, 17.758], [4.375, 6.546, 14.645], [4.526, 10.089, 18.327], [1.622, 6.645, 20.217]]}, "structure_after_r2SCAN": {"cell_angstrom": [10.5, 10.5, 30.0], "elements": "O Si O O Si O O O Si O O O Si Si O O Si O O Si Si Si O O O O O O O Si Si O O Si O Si Si O Si O O O O O O O Si O O Si O Si O Si O Si O O O Si O O O Si O O Si Si O O O O O O Hf O O Hf O Hf O Hf O O Hf O O O O O O Hf O O Hf Hf O O Hf O Hf O O O O O O Hf Hf Hf O Hf O Hf Hf O Hf O O O O Hf O O O Hf Hf O O Hf O O O Hf O O Hf O O O Hf O O O O O Pr O O Pr O O O O W O O W O O Pr O O W O O W O O Pr", "tags": "11101001111001111000000001101101110011010000100011111010011010010000101122212222121121212211212111112211211111222112112211221221122212111222122111111111111111111111111111", "positions_angstrom": [[1.325, 9.912, 11.172], [10.302, 9.9, 11.786], [5.973, 6.187, 9.084], [5.727, 4.44, 7.34], [3.077, 7.406, 11.355], [9.86, 3.636, 5.941], [4.069, 10.345, 7.679], [7.445, 7.825, 10.311], [0.749, 2.046, 13.039], [6.825, 3.835, 9.679], [4.53, 7.698, 10.368], [3.89, 1.062, 5.337], [5.192, 7.603, 6.125], [5.955, 1.031, 11.047], [0.77, 5.032, 10.176], [3.243, 5.724, 9.103], [1.641, 6.091, 9.312], [2.062, 2.992, 5.689], [9.553, 6.292, 6.099], [6.739, 4.906, 8.498], [4.602, 10.347, 6.134], [10.162, 10.208, 6.567], [0.714, 2.523, 7.877], [4.682, 3.587, 5.253], [3.867, 2.398, 7.595], [6.158, 7.722, 12.616], [2.184, 1.694, 12.208], [0.279, 1.008, 5.769], [8.894, 2.251, 9.133], [8.499, 8.684, 9.423], [3.622, 2.554, 5.976], [1.515, 7.302, 13.758], [4.969, 1.415, 12.212], [6.167, 8.315, 11.182], [6.201, 0.14, 6.302], [4.479, 6.776, 8.968], [-0.133, 7.241, 13.522], [0.661, 1.662, 10.233], [4.22, 1.172, 8.621], [3.093, 0.897, 9.754], [7.399, 4.626, 5.365], [4.439, 8.884, 5.427], [8.222, 4.952, 7.812], [5.248, 6.187, 5.33], [5.554, 1.37, 9.47], [1.017, 6.368, 7.806], [5.783, 4.693, 5.748], [9.318, 7.638, 8.434], [10.191, 6.071, 12.366], [10.36, 4.7, 11.531], [3.356, 8.549, 12.384], [1.939, 0.873, 10.83], [10.171, 0.865, 12.56], [8.778, 4.847, 6.265], [6.114, 9.899, 11.021], [7.301, 9.563, 6.804], [8.658, 9.953, 6.025], [0.501, 3.569, 12.495], [-0.025, 6.266, 17.442], [10.303, 7.266, 7.19], [7.393, 1.803, 11.223], [10.142, 0.188, 8.121], [4.367, 7.405, 7.495], [8.037, 2.97, 10.31], [7.586, 9.566, 8.407], [0.325, 8.695, 6.536], [10.347, 1.604, 8.888], [0.586, 2.57, 6.261], [8.951, 4.064, 11.068], [6.732, 8.081, 6.402], [9.324, 9.62, 10.484], [1.874, 7.437, 10.251], [8.212, 9.923, 22.379], [4.713, 7.2, 22.578], [1.214, 8.674, 23.964], [-0.278, 10.756, 17.907], [2.955, 2.278, 24.387], [9.96, 0.838, 22.857], [4.706, 4.67, 22.381], [9.96, 6.086, 22.864], [2.423, 8.558, 15.982], [4.715, 8.673, 23.968], [1.604, 8.938, 18.61], [1.72, 5.081, 15.103], [6.461, 0.836, 22.865], [9.425, 1.045, 15.68], [6.459, 2.276, 24.393], [4.688, 2.011, 19.206], [9.963, 9.969, 24.331], [1.211, 7.199, 22.576], [9.969, 8.998, 20.271], [8.126, 5.063, 19.772], [1.21, 1.95, 22.572], [10.051, 1.21, 20.729], [8.207, 3.422, 23.968], [8.609, 6.688, 16.97], [3.179, 6.217, 20.828], [9.401, 3.506, 19.914], [4.723, 10.332, 20.147], [4.94, 5.051, 19.222], [1.207, 3.422, 23.965], [6.466, 9.969, 24.341], [3.082, 5.933, 12.051], [6.85, 6.699, 15.846], [2.962, 7.53, 24.387], [3.711, 8.572, 19.865], [2.845, 0.419, 20.711], [4.731, 3.627, 20.518], [0.9, 10.405, 19.708], [1.434, 4.956, 17.274], [9.959, 2.275, 24.389], [2.961, 6.086, 22.862], [8.212, 7.2, 22.577], [0.677, 1.616, 16.649], [1.048, 3.062, 20.308], [8.21, 1.953, 22.575], [8.213, 8.13, 20.591], [9.581, 6.262, 20.764], [2.965, 9.972, 24.339], [9.964, 7.527, 24.392], [6.859, 3.466, 20.296], [8.113, 1.895, 20.175], [4.718, 9.92, 22.382], [4.711, 1.949, 22.579], [6.715, 6.23, 20.814], [8.214, 8.673, 23.965], [6.46, 6.085, 22.866], [7.772, 1.009, 18.367], [9.995, 8.697, 12.811], [2.96, 0.836, 22.862], [6.45, 4.718, 24.342], [1.217, 9.921, 22.378], [8.201, 7.203, 18.851], [4.707, 3.424, 23.967], [6.461, 0.865, 20.81], [5.15, 7.448, 18.025], [4.939, 7.01, 20.039], [8.201, 4.672, 22.384], [6.465, 7.526, 24.393], [1.207, 4.671, 22.382], [3.364, 8.451, 17.786], [9.953, 4.718, 24.338], [2.956, 4.721, 24.339], [2.9, 3.178, 20.907], [9.341, 7.097, 14.733], [5.134, 2.076, 16.271], [3.792, 1.527, 14.155], [7.653, 5.006, 17.786], [1.528, 1.775, 18.785], [7.042, 8.478, 14.616], [2.754, 6.48, 17.744], [4.537, 9.547, 14.544], [3.917, 4.0, 13.979], [0.21, 3.42, 16.897], [2.978, 5.491, 13.934], [6.268, 8.752, 20.325], [2.664, 1.019, 16.393], [2.908, 8.815, 14.292], [3.227, 3.536, 17.338], [1.255, 4.671, 19.244], [5.312, 5.397, 16.992], [8.633, 8.815, 16.739], [7.004, 10.553, 15.818], [8.442, 10.626, 16.889], [2.001, 10.24, 13.942], [1.207, 2.106, 14.554], [3.914, 1.831, 17.511], [4.017, 6.657, 14.748], [4.248, 10.393, 18.061], [1.166, 6.968, 19.861]]}, "notes_on_the_results": {"known_limit": "Where our DFT code holds a lanthanide's 4f shell in the core, it uses pslibrary's PAW files with an added f projector. That projector was set by agreement with VASP, so a repeat in VASP isn't wholly independent. "}, "run_times": ["melt and quench of 2 cells with the learned potential PET-MAD, 64 runs (170 atoms): 2,576 to 5,684 s each on 4 vCPUs (AMD EPYC, Intel Xeon).", "r²SCAN relaxation in our DFT code, 128 runs (170 atoms): 158 to 1,750 s each on 16 vCPUs (AMD EPYC, Intel Xeon).", "HSE06 single point in our DFT code, 4 runs (170 atoms): 580 to 999 s each on 16 vCPUs (AMD EPYC, Intel Xeon)."]}